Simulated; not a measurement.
{"series": "dissociative adsorption, as the site's atoms change (reaction: AsH₃(g) → AsH₂* + H*; crystal: Si₀.₇₅Ge₀.₂₅; face: (001)-2×1; cover of the other sites: none; site: the two atoms of one dimer; strain: that of growth on Si)", "what_changes": "the site's atoms", "about": "These values are gathered from the members' own records, and the series may have further members that aren't given here. A pair of members is compared in the methods that have both. The methods disagree on it if two put it in opposite orders, each by more than any stated margin, and it's otherwise too close to tell if one is within that margin. Signs are counted likewise. A percentage is null where the mean size is within the margin. Agreement between methods doesn't show that they're right.", "quantities": [{"quantity": "the barrier from the lowest earlier minimum on the surface to the saddle, in eV", "methods_and_checks": ["Plane-wave PAW DFT on slabs in the DFT code, with no zero-point terms. A learned potential proposed the structures, r²SCAN+rVV10 converged them, and any other method is a single point on those. This sort of step missed our check against measurements. Against 3 measured activation energies of hydrides' and HCl's sticking on Si(001) and Ge(001), with zero-point terms added and the lowest of our mechanisms for each, r²SCAN+rVV10 was off by 0.33 eV on average (98% of their mean size), and too low in each. On the same structures the error was 0.26 eV (77%) in HSE06-D3(BJ), 0.21 eV (62%) in rev-vdW-DF2, 0.19 eV (57%) in RPBE. An apparent activation energy of sticking is only a rough measure of the saddle's energy from the gas. RPBE has no dispersion term, so can put a state that dispersion binds, as it does a large adsorbed molecule, far too high. The methods' agreement is therefore also counted without it."], "members": [{"member": "at the two atoms of one dimer (bare Ge and bare Ge)", "note": "Its own record lists a doubt.", "r²SCAN+rVV10": 0.85, "HSE06-D3(BJ)": 0.98, "rev-vdW-DF2": 0.87, "RPBE": 0.86}, {"member": "at the two atoms of one dimer (bare Si and bare Ge)", "note": "Its own record lists a doubt. Its reaction energy is for the product in which AsH₂ goes to the Ge atom and H to the Si atom, and its other values are for a path on which AsH₂ goes to the Si atom and H to the Ge atom.", "r²SCAN+rVV10": 0.71, "HSE06-D3(BJ)": 0.82, "rev-vdW-DF2": 0.71, "RPBE": 0.69}, {"member": "at the two atoms of one dimer (bare Si and bare Si)", "r²SCAN+rVV10": 0.63, "HSE06-D3(BJ)": 0.71, "rev-vdW-DF2": 0.61, "RPBE": 0.58}], "agreement": {"margin": 0.03, "all methods but RPBE": {"on_each_member's_sign": {"agree": 3, "disagree": 0}, "on_each_pair's_order": {"agree": 3, "disagree": 0}}, "all methods": {"on_each_member's_sign": {"agree": 3, "disagree": 0}, "on_each_pair's_order": {"agree": 3, "disagree": 0}}, "HSE06-D3(BJ) against r²SCAN+rVV10": {"on_each_member's_sign": {"agree": 3, "disagree": 0}, "on_each_pair's_order": {"agree": 3, "disagree": 0}, "mean_difference": 0.107, "mean_absolute_difference_as_percent_of_the_mean_size": 14.6, "mean_absolute_difference_in_changes_between_members_as_percent_of_their_mean_size": 22.7}, "rev-vdW-DF2 against r²SCAN+rVV10": {"on_each_member's_sign": {"agree": 3, "disagree": 0}, "on_each_pair's_order": {"agree": 3, "disagree": 0}, "mean_difference": 0.0, "mean_absolute_difference_as_percent_of_the_mean_size": 1.8, "mean_absolute_difference_in_changes_between_members_as_percent_of_their_mean_size": 18.2}, "RPBE against r²SCAN+rVV10": {"on_each_member's_sign": {"agree": 3, "disagree": 0}, "on_each_pair's_order": {"agree": 3, "disagree": 0}, "mean_difference": -0.02, "mean_absolute_difference_as_percent_of_the_mean_size": 3.7, "mean_absolute_difference_in_changes_between_members_as_percent_of_their_mean_size": 27.3}}}, {"quantity": "the largest rise on the whole way from the reactants to the products, any desorption included, in eV", "methods_and_checks": ["Plane-wave PAW DFT on slabs in the DFT code, with no zero-point terms. A learned potential proposed the structures, r²SCAN+rVV10 converged them, and any other method is a single point on those. This sort of step missed our check against measurements. Against 3 measured activation energies of hydrides' and HCl's sticking on Si(001) and Ge(001), with zero-point terms added and the lowest of our mechanisms for each, r²SCAN+rVV10 was off by 0.33 eV on average (98% of their mean size), and too low in each. On the same structures the error was 0.26 eV (77%) in HSE06-D3(BJ), 0.21 eV (62%) in rev-vdW-DF2, 0.19 eV (57%) in RPBE. An apparent activation energy of sticking is only a rough measure of the saddle's energy from the gas. RPBE has no dispersion term, so can put a state that dispersion binds, as it does a large adsorbed molecule, far too high. The methods' agreement is therefore also counted without it."], "members": [{"member": "at the two atoms of one dimer (bare Ge and bare Ge)", "note": "Its own record lists a doubt.", "r²SCAN+rVV10": 0.85, "HSE06-D3(BJ)": 0.98, "rev-vdW-DF2": 0.87, "RPBE": 0.86}, {"member": "at the two atoms of one dimer (bare Si and bare Ge)", "note": "Its own record lists a doubt. Its reaction energy is for the product in which AsH₂ goes to the Ge atom and H to the Si atom, and its other values are for a path on which AsH₂ goes to the Si atom and H to the Ge atom.", "r²SCAN+rVV10": 0.71, "HSE06-D3(BJ)": 0.82, "rev-vdW-DF2": 0.71, "RPBE": 0.69}, {"member": "at the two atoms of one dimer (bare Si and bare Si)", "r²SCAN+rVV10": 0.63, "HSE06-D3(BJ)": 0.71, "rev-vdW-DF2": 0.61, "RPBE": 0.58}], "agreement": {"margin": 0.03, "all methods but RPBE": {"on_each_member's_sign": {"agree": 3, "disagree": 0}, "on_each_pair's_order": {"agree": 3, "disagree": 0}}, "all methods": {"on_each_member's_sign": {"agree": 3, "disagree": 0}, "on_each_pair's_order": {"agree": 3, "disagree": 0}}, "HSE06-D3(BJ) against r²SCAN+rVV10": {"on_each_member's_sign": {"agree": 3, "disagree": 0}, "on_each_pair's_order": {"agree": 3, "disagree": 0}, "mean_difference": 0.107, "mean_absolute_difference_as_percent_of_the_mean_size": 14.6, "mean_absolute_difference_in_changes_between_members_as_percent_of_their_mean_size": 22.7}, "rev-vdW-DF2 against r²SCAN+rVV10": {"on_each_member's_sign": {"agree": 3, "disagree": 0}, "on_each_pair's_order": {"agree": 3, "disagree": 0}, "mean_difference": 0.0, "mean_absolute_difference_as_percent_of_the_mean_size": 1.8, "mean_absolute_difference_in_changes_between_members_as_percent_of_their_mean_size": 18.2}, "RPBE against r²SCAN+rVV10": {"on_each_member's_sign": {"agree": 3, "disagree": 0}, "on_each_pair's_order": {"agree": 3, "disagree": 0}, "mean_difference": -0.02, "mean_absolute_difference_as_percent_of_the_mean_size": 3.7, "mean_absolute_difference_in_changes_between_members_as_percent_of_their_mean_size": 27.3}}}, {"quantity": "the saddle's energy from the gas, in eV", "methods_and_checks": ["Plane-wave PAW DFT on slabs in the DFT code, with no zero-point terms. A learned potential proposed the structures, r²SCAN+rVV10 converged them, and any other method is a single point on those. This sort of step missed our check against measurements. Against 3 measured activation energies of hydrides' and HCl's sticking on Si(001) and Ge(001), with zero-point terms added and the lowest of our mechanisms for each, r²SCAN+rVV10 was off by 0.33 eV on average (98% of their mean size), and too low in each. On the same structures the error was 0.26 eV (77%) in HSE06-D3(BJ), 0.21 eV (62%) in rev-vdW-DF2, 0.19 eV (57%) in RPBE. An apparent activation energy of sticking is only a rough measure of the saddle's energy from the gas. RPBE has no dispersion term, so can put a state that dispersion binds, as it does a large adsorbed molecule, far too high. The methods' agreement is therefore also counted without it."], "members": [{"member": "at the two atoms of one dimer (bare Ge and bare Ge)", "note": "Its own record lists a doubt.", "r²SCAN+rVV10": -0.12, "HSE06-D3(BJ)": -0.18, "rev-vdW-DF2": 0.07, "RPBE": 0.5}, {"member": "at the two atoms of one dimer (bare Si and bare Ge)", "note": "Its own record lists a doubt. Its reaction energy is for the product in which AsH₂ goes to the Ge atom and H to the Si atom, and its other values are for a path on which AsH₂ goes to the Si atom and H to the Ge atom.", "r²SCAN+rVV10": -0.3, "HSE06-D3(BJ)": -0.37, "rev-vdW-DF2": -0.12, "RPBE": 0.3}, {"member": "at the two atoms of one dimer (bare Si and bare Si)", "r²SCAN+rVV10": -0.37, "HSE06-D3(BJ)": -0.48, "rev-vdW-DF2": -0.22, "RPBE": 0.18}], "agreement": {"margin": 0.03, "all methods but RPBE": {"on_each_member's_sign": {"agree": 2, "disagree": 1}, "on_each_pair's_order": {"agree": 3, "disagree": 0}}, "all methods": {"on_each_member's_sign": {"agree": 0, "disagree": 3}, "on_each_pair's_order": {"agree": 3, "disagree": 0}}, "HSE06-D3(BJ) against r²SCAN+rVV10": {"on_each_member's_sign": {"agree": 3, "disagree": 0}, "on_each_pair's_order": {"agree": 3, "disagree": 0}, "mean_difference": -0.08, "mean_absolute_difference_as_percent_of_the_mean_size": 30.4, "mean_absolute_difference_in_changes_between_members_as_percent_of_their_mean_size": 20.0}, "rev-vdW-DF2 against r²SCAN+rVV10": {"on_each_member's_sign": {"agree": 2, "disagree": 1}, "on_each_pair's_order": {"agree": 3, "disagree": 0}, "mean_difference": 0.173, "mean_absolute_difference_as_percent_of_the_mean_size": 65.8, "mean_absolute_difference_in_changes_between_members_as_percent_of_their_mean_size": 16.0}, "RPBE against r²SCAN+rVV10": {"on_each_member's_sign": {"agree": 0, "disagree": 3}, "on_each_pair's_order": {"agree": 3, "disagree": 0}, "mean_difference": 0.59, "mean_absolute_difference_as_percent_of_the_mean_size": 224.1, "mean_absolute_difference_in_changes_between_members_as_percent_of_their_mean_size": 28.0}}}, {"quantity": "the adsorption energy, in eV", "methods_and_checks": ["Plane-wave PAW DFT on slabs in the DFT code, with no zero-point terms. A learned potential proposed the structures, r²SCAN+rVV10 converged them, and any other method is a single point on those. This sort of step missed our check against measurements. Against 3 measured activation energies of hydrides' and HCl's sticking on Si(001) and Ge(001), with zero-point terms added and the lowest of our mechanisms for each, r²SCAN+rVV10 was off by 0.33 eV on average (98% of their mean size), and too low in each. On the same structures the error was 0.26 eV (77%) in HSE06-D3(BJ), 0.21 eV (62%) in rev-vdW-DF2, 0.19 eV (57%) in RPBE. An apparent activation energy of sticking is only a rough measure of the saddle's energy from the gas. RPBE has no dispersion term, so can put a state that dispersion binds, as it does a large adsorbed molecule, far too high. The methods' agreement is therefore also counted without it."], "members": [{"member": "at the two atoms of one dimer (bare Ge and bare Ge)", "note": "Its own record lists a doubt.", "r²SCAN+rVV10": -0.97, "HSE06-D3(BJ)": -1.17, "rev-vdW-DF2": -0.8, "RPBE": -0.36}, {"member": "at the two atoms of one dimer (bare Si and bare Ge)", "note": "Its own record lists a doubt. Its reaction energy is for the product in which AsH₂ goes to the Ge atom and H to the Si atom, and its other values are for a path on which AsH₂ goes to the Si atom and H to the Ge atom.", "r²SCAN+rVV10": -1.01, "HSE06-D3(BJ)": -1.19, "rev-vdW-DF2": -0.83, "RPBE": -0.39}, {"member": "at the two atoms of one dimer (bare Si and bare Si)", "r²SCAN+rVV10": -1.0, "HSE06-D3(BJ)": -1.19, "rev-vdW-DF2": -0.83, "RPBE": -0.4}], "agreement": {"margin": 0.03, "all methods but RPBE": {"on_each_member's_sign": {"agree": 3, "disagree": 0}, "on_each_pair's_order": {"agree": 0, "disagree": 0, "too_close_to_tell": 3}}, "all methods": {"on_each_member's_sign": {"agree": 3, "disagree": 0}, "on_each_pair's_order": {"agree": 0, "disagree": 0, "too_close_to_tell": 3}}, "HSE06-D3(BJ) against r²SCAN+rVV10": {"on_each_member's_sign": {"agree": 3, "disagree": 0}, "on_each_pair's_order": {"agree": 0, "disagree": 0, "too_close_to_tell": 3}, "mean_difference": -0.19, "mean_absolute_difference_as_percent_of_the_mean_size": 19.1, "mean_absolute_difference_in_changes_between_members_as_percent_of_their_mean_size": null}, "rev-vdW-DF2 against r²SCAN+rVV10": {"on_each_member's_sign": {"agree": 3, "disagree": 0}, "on_each_pair's_order": {"agree": 0, "disagree": 0, "too_close_to_tell": 3}, "mean_difference": 0.173, "mean_absolute_difference_as_percent_of_the_mean_size": 17.4, "mean_absolute_difference_in_changes_between_members_as_percent_of_their_mean_size": null}, "RPBE against r²SCAN+rVV10": {"on_each_member's_sign": {"agree": 3, "disagree": 0}, "on_each_pair's_order": {"agree": 0, "disagree": 0, "too_close_to_tell": 3}, "mean_difference": 0.61, "mean_absolute_difference_as_percent_of_the_mean_size": 61.4, "mean_absolute_difference_in_changes_between_members_as_percent_of_their_mean_size": null}}}, {"quantity": "the reaction energy, in eV", "methods_and_checks": ["Plane-wave PAW DFT on slabs in the DFT code, with no zero-point terms. A learned potential proposed the structures, r²SCAN+rVV10 converged them, and any other method is a single point on those. This sort of step missed our check against measurements. Against 3 measured activation energies of hydrides' and HCl's sticking on Si(001) and Ge(001), with zero-point terms added and the lowest of our mechanisms for each, r²SCAN+rVV10 was off by 0.33 eV on average (98% of their mean size), and too low in each. On the same structures the error was 0.26 eV (77%) in HSE06-D3(BJ), 0.21 eV (62%) in rev-vdW-DF2, 0.19 eV (57%) in RPBE. An apparent activation energy of sticking is only a rough measure of the saddle's energy from the gas. RPBE has no dispersion term, so can put a state that dispersion binds, as it does a large adsorbed molecule, far too high. The methods' agreement is therefore also counted without it."], "members": [{"member": "at the two atoms of one dimer (bare Ge and bare Ge)", "note": "Its own record lists a doubt.", "r²SCAN+rVV10": -1.8, "HSE06-D3(BJ)": -1.89, "rev-vdW-DF2": -1.47, "RPBE": -1.05}, {"member": "at the two atoms of one dimer (bare Si and bare Ge)", "note": "Its own record lists a doubt. Its reaction energy is for the product in which AsH₂ goes to the Ge atom and H to the Si atom, and its other values are for a path on which AsH₂ goes to the Si atom and H to the Ge atom.", "r²SCAN+rVV10": -2.09, "HSE06-D3(BJ)": -2.16, "rev-vdW-DF2": -1.8, "RPBE": -1.41}, {"member": "at the two atoms of one dimer (bare Si and bare Si)", "r²SCAN+rVV10": -2.45, "HSE06-D3(BJ)": -2.52, "rev-vdW-DF2": -2.2, "RPBE": -1.79}], "agreement": {"margin": 0.03, "all methods but RPBE": {"on_each_member's_sign": {"agree": 3, "disagree": 0}, "on_each_pair's_order": {"agree": 3, "disagree": 0}}, "all methods": {"on_each_member's_sign": {"agree": 3, "disagree": 0}, "on_each_pair's_order": {"agree": 3, "disagree": 0}}, "HSE06-D3(BJ) against r²SCAN+rVV10": {"on_each_member's_sign": {"agree": 3, "disagree": 0}, "on_each_pair's_order": {"agree": 3, "disagree": 0}, "mean_difference": -0.0767, "mean_absolute_difference_as_percent_of_the_mean_size": 3.6, "mean_absolute_difference_in_changes_between_members_as_percent_of_their_mean_size": 3.1}, "rev-vdW-DF2 against r²SCAN+rVV10": {"on_each_member's_sign": {"agree": 3, "disagree": 0}, "on_each_pair's_order": {"agree": 3, "disagree": 0}, "mean_difference": 0.29, "mean_absolute_difference_as_percent_of_the_mean_size": 13.7, "mean_absolute_difference_in_changes_between_members_as_percent_of_their_mean_size": 12.3}, "RPBE against r²SCAN+rVV10": {"on_each_member's_sign": {"agree": 3, "disagree": 0}, "on_each_pair's_order": {"agree": 3, "disagree": 0}, "mean_difference": 0.697, "mean_absolute_difference_as_percent_of_the_mean_size": 33.0, "mean_absolute_difference_in_changes_between_members_as_percent_of_their_mean_size": 13.8}}}]}